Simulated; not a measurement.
{"formula": "LaHoH2I4", "space_group": "P-6m2", "property": "effective masses", "method": {"name": "r²SCAN+rVV10 without spin–orbit coupling or phonons, as the bare bands' conductivity masses, averaged over each edge's carriers at 300 K", "program": "Our DFT code and BoltzTraP2 26.3.1", "known_error": "We have no test with 4f electrons in the core, and in our tests against HSE06 with spin–orbit coupling, r²SCAN's mean masses were 8% off for the electrons of 12 semiconductors and 13% off for the holes of nine, which were mostly too light."}, "notes": ["A carrier's mass is the harmonic mean over directions.", "The distance to the next band is the least at one k-point, among the states within 0.1 eV of the edge.", "Spin–orbit coupling on its heavy atoms can change the masses markedly.", "Real 4f levels, which are left out, can lie within the gap, and then take the place of a band edge.", "Coordinates of k are in the reciprocal axes of the conventional cell.", "The remaining notes are on the crystal's structure and ground state.", "Ho is calculated as trivalent, with its 4f electrons held in the core, so their moment and levels are left out. Its PAW file is pslibrary's, regenerated with an added f projector that was set by agreement with VASP.", "The gap in r²SCAN+rVV10 is usually too narrow, but the 4f levels that are left out, above all Pr's and Tb's, can really lie inside a wide gap, and make the real one narrower still.", "With spin–orbit coupling a gap in r²SCAN+rVV10 is usually too narrow, so it needn't be nearer the real one than the gap without.", "The ground state's values with spin–orbit coupling are our DFT code's without it, plus the changes that VASP finds in r²SCAN, since our DFT code can't add it with our PAW files that hold 4f electrons in the core."], "caution": "Some of these results are doubtful; see the notes after them.", "structure": {"cell": {"a": 4.084, "c": 15.487}, "sites": [["La", "1a", 0, 0, 0], ["Ho", "1b", 0, 0, 0.5], ["H", "1c", "1/3", "2/3", 0], ["H", "1f", "2/3", "1/3", 0.5], ["I", "2h", "1/3", "2/3", 0.3673], ["I", "2i", "2/3", "1/3", 0.1441]], "relaxed_in": "r²SCAN+rVV10", "starting_structure": "a calculated one from the Open Quantum Materials Database"}, "values": {"electron_mass_mₑ": 2.2, "electron_masses_by_direction_mₑ": {"in the ab plane": 1.8, "along c": 4.4}, "electron_density_of_states_mass_mₑ": 2.7, "effective_density_of_conduction_states_at_300_K_per_cm3": 1.1e+20, "conduction_bottom_at": "Γ", "distance_to_the_next_conduction_band_eV": 0.41, "hole_mass_mₑ": 2.2, "hole_masses_by_direction_mₑ": {"in the ab plane": 1.5, "along c": 35}, "hole_density_of_states_mass_mₑ": 4.8, "effective_density_of_valence_states_at_300_K_per_cm3": 2.6e+20, "valence_top_at": "near k = (0.08, 0, 0.49)", "distance_to_the_next_valence_band_eV": 0.52}, "ground_state": {"method": "r²SCAN+rVV10", "program": "our DFT code", "energy_above_hull_meV_per_atom": 17, "magnetic_order_without_4f_moments": "none"}, "notes_on_the_results": {"notes": ["HSE06 puts the conduction bottom near k = (0.17, 0, 0), so the electrons' masses may differ from these.", "The remaining notes are on the crystal's structure and ground state.", "The ground state's band edges weren't searched for again with spin–orbit coupling, so its gap with that may be too wide."]}, "run_times": {"this_property": ["Our DFT code, r²SCAN+rVV10 single point with band energies, 3 runs (8 atoms, 72 k-points): from 11 s (bands at 2 k-points) to 26 s (bands at 72 k-points) on 4 vCPUs (Intel Xeon), summing to 52 s.", "Our DFT code, r²SCAN+rVV10 single point with band energies, 3 runs (8 atoms, 72 k-points): from 8 s (bands at 85 k-points) to 21 s (bands at 320 k-points) on 16 vCPUs (Intel Xeon), summing to 45 s.", "BoltzTraP2, band interpolation and Boltzmann transport (8 atoms, 3 bands, 157 irreducible k-points): 5 s on 4 vCPUs (AMD EPYC).", "Together these used 16 vCPU-minutes."]}}